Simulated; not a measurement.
{"formula": "Ni(N2H4)3(NO3)2", "space_group": "P-3c1", "property": "band gap", "method": {"name": "HSE06, without phonons or spin–orbit coupling", "program": "dft", "known_error": "In our tests on 44 magnetic insulators of 3d metals, HSE06 missed the measured gap, mostly an edge of absorption, by 0.7 eV on average, and was usually too wide."}, "notes": ["HSE06's band edges were sought on its k-mesh, at points where the ground state's bands lie at or near their edges, and where its own levels pointed to a narrower gap. So a place that symmetry doesn't fix is usually taken from those bands, and is only rough.", "Excitations within a partly filled d shell can absorb light far below this gap.", "Coordinates of k are in the reciprocal axes of the conventional cell.", "The remaining notes are on the crystal's structure and ground state.", "r²SCAN+rVV10 can choose the wrong magnetic order, or give one to a crystal that really has none."], "values": {"band_gap_eV": 4.39, "gap_type": "indirect", "valence_top_at": "L", "conduction_bottom_at": "near k = (0, 0, 0.22)", "least_direct_gap_eV": 4.43, "least_direct_gap_at": "near k = (0.07, 0, 0.28)"}, "structure": {"cell": {"a": 8.02, "c": 7.428}, "sites": [["Ni", "2b", 0, 0, 0], ["O", "12g", 0.1581, 0.5411, 0.1243], ["N", "4d", "1/3", "2/3", 0.1239], ["N", "12g", 0.0461, 0.2367, 0.8378], ["H", "12g", 0.006, 0.3254, 0.8999], ["H", "12g", 0.1346, 0.3238, 0.3111]], "relaxed_in": "r²SCAN+rVV10", "starting_structure": "a measured one from the Crystallography Open Database"}, "ground_state": {"method": "r²SCAN+rVV10", "program": "dft", "energy_above_hull_meV_per_atom": 377, "band_gap_eV": 2.66, "magnetic_order": "antiferromagnetic"}, "run_times": {"this_property": ["HSE06 single point with band energies (54 atoms, 18 k-points, bands at 4 k-points, spin-polarised): 99 s on 16 vCPUs (AMD EPYC)."]}}